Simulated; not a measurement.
{"formula": "Cu2MgSnSe4", "space_group": "I-42m", "property": "Seebeck coefficient against doping and temperature", "of": {"carriers": "electrons"}, "method": {"name": "Boltzmann equation at a constant relaxation time, on HSE06's bands with spin–orbit coupling, as our own script fitted them to its levels and r²SCAN's", "program": "The DFT code and BoltzTraP2 26.3.1", "known_error": "In our tests on 16 doped crystals with gaps under 1 eV in r²SCAN, it missed 66 measured coefficients by 20 μV/K in the median, and nine in ten by under 70."}, "notes": ["BoltzTraP2 interpolated the bands from 141 k-points that symmetry leaves distinct, and misses further points near the edges by about 3 meV.", "Each mass is that of one parabolic band with as many electrons and the same conductivity or Seebeck coefficient. Those are of the electrons alone, and count the undoped crystal's own among them.", "The values without an axis are for grains of all orientations side by side.", "While one sign of carrier conducts, the coefficient depends on how the relaxation time changes with energy, and not on its length. The second set of values has scattering in proportion to the density of states, which in doped crystals missed measurements by more, nearly always falling short, and sometimes had the wrong sign.", "Doping only moves the Fermi level in the static crystal's bands, which is crude at 10²¹ per cm³. Phonon drag and polarons are left out, and whether the crystal can be so doped or so heated isn't calculated.", "The remaining notes are on the crystal's structure and ground state.", "r²SCAN puts Cu's and Ag's filled d levels too high, so such a compound's gap is typically 0.6 to 1.1 eV too narrow, and can close."], "caution": "Some of these results are doubtful; see the notes after them.", "values": {"net_doping_per_cm3": [1e+18, 1e+19, 1e+20, 1e+21], "seebeck_coefficient_microvolt_per_K": {"300 K": [-238, -86, -28, null], "600 K": [-332, -155, -66, null], "900 K": [-394, -216, -107, null]}, "seebeck_coefficient_with_scattering_by_density_of_states_microvolt_per_K": {"300 K": [-185, -44, 8, null], "600 K": [-268, -94, 12, null], "900 K": [-321, -137, -1, null]}, "seebeck_coefficient_by_axis_microvolt_per_K": {"a": {"300 K": [-239, -86, -29, null], "600 K": [-333, -156, -71, null], "900 K": [-397, -219, -116, null]}, "c": {"300 K": [-236, -85, -26, null], "600 K": [-330, -153, -57, null], "900 K": [-389, -209, -88, null]}}, "conductivity_over_relaxation_time_1e18_per_ohm_m_s": {"300 K": [0.19, 1.7, 10, null], "600 K": [0.17, 1.5, 9.5, null], "900 K": [0.15, 1.3, 8.6, null]}, "conductivity_over_relaxation_time_by_axis_1e18_per_ohm_m_s": {"a": {"300 K": [0.19, 1.6, 9.9, null], "600 K": [0.16, 1.5, 9.6, null], "900 K": [0.14, 1.3, 8.8, null]}, "c": {"300 K": [0.21, 1.8, 10, null], "600 K": [0.18, 1.6, 9.4, null], "900 K": [0.15, 1.4, 8.3, null]}}, "undoped_seebeck_coefficient_microvolt_per_K": {"600 K": -502, "900 K": -311}, "undoped_seebeck_coefficient_with_scattering_by_density_of_states_microvolt_per_K": {"600 K": -754, "900 K": -495}, "undoped_seebeck_coefficient_by_axis_microvolt_per_K": {"a": {"600 K": -486, "900 K": -297}, "c": {"600 K": -532, "900 K": -337}}, "undoped_conductivity_over_relaxation_time_1e18_per_ohm_m_s": {"600 K": 0.00059, "900 K": 0.021}, "undoped_conductivity_over_relaxation_time_by_axis_1e18_per_ohm_m_s": {"a": {"600 K": 0.00058, "900 K": 0.021}, "c": {"600 K": 0.00062, "900 K": 0.021}}, "undoped_carriers_of_each_sign_per_cm3": {"600 K": 2900000000000000.0, "900 K": 1.2e+17}, "fermi_level_above_the_conduction_band_bottom_eV": {"300 K": [0.0, 0.11, 0.4, null], "600 K": [-0.07, 0.09, 0.37, null], "900 K": [-0.16, 0.04, 0.33, null]}, "conductivity_mass_in_electron_masses": {"300 K": [0.15, 0.17, 0.28, null], "600 K": [0.17, 0.18, 0.3, null], "900 K": [0.2, 0.21, 0.33, null]}, "seebeck_mass_in_electron_masses": {"300 K": [0.13, 0.14, 0.2, null], "600 K": [0.14, 0.15, 0.24, null], "900 K": [0.16, 0.17, 0.28, null]}, "highest_power_factor_over_relaxation_time_1e10_W_per_m_K2_s": {"300 K": 1.9, "600 K": 7.7, "900 K": 16}, "doping_at_that_power_factor_per_cm3": {"300 K": 2e+20, "600 K": 2e+20, "900 K": 3e+20}, "seebeck_coefficient_at_that_power_factor_microvolt_per_K": {"300 K": -36, "600 K": -69, "900 K": -95}, "with_a_coefficient_of_at_least_100_microvolt_per_K": {"highest_power_factor_over_relaxation_time_1e10_W_per_m_K2_s": {"300 K": 1.4, "600 K": 3.7, "900 K": 13}, "doping_at_that_power_factor_per_cm3": {"300 K": 4e+18, "600 K": 1e+19, "900 K": 2e+20}, "seebeck_coefficient_at_that_power_factor_microvolt_per_K": {"300 K": -140, "600 K": -132, "900 K": -100}}, "gap_of_these_bands_eV": 0.91}, "structure": {"cell": {"a": 5.799, "c": 11.425}, "sites": [["Cu", "4d", 0, 0.5, 0.25], ["Mg", "2a", 0, 0, 0], ["Sn", "2b", 0, 0, 0.5], ["Se", "8i", 0.2505, 0.2505, 0.1373]], "relaxed_in": "r²SCAN", "starting_structure": "a calculated one from the Open Quantum Materials Database"}, "ground_state": {"method": "r²SCAN", "program": "dft", "energy_above_hull_meV_per_atom": 20, "magnetic_order": "none"}, "notes_on_the_results": {"notes": ["The bands are r²SCAN's, corrected by a fit to HSE06's own levels at 51 k-points. Near the edges the fit misses a point that is left out of it by about 10 meV, on average.", "The bands have a gap of 0.91 eV, against a gap of 0.19 eV in r²SCAN with spin–orbit coupling. HSE06 was made self-consistent on a thin k-mesh, which can widen a narrow gap by about 0.05 eV.", "Within 0.3 eV of their bottom, the conduction bands have minima at Γ (one valley). Near the valence band's top the fit misses one of HSE06's own levels by 25 meV.", "The undoped values hang on the gap, and the coefficient above all on the assumption that electrons and holes have the same relaxation time. At 600 K they hold only for a perfect crystal, since a real one's defects can outnumber so few carriers. At 300 K the gap is too wide for the sums to give them.", "A null Seebeck coefficient at one doping is where the Fermi level would lie over 0.5 eV beyond the gap, which wasn't calculated.", "The highest power factor is sought among the dopings of 10¹⁷ to 10²¹ per cm³ that give the coefficient the carriers' own sign, and leave the Fermi level within 0.5 eV of the gap. At 300, 600 and 900 K it is still rising at one of those limits. At 300, 600 and 900 K its coefficient is under 100 μV/K in size, so the carriers' own conduction of heat would leave a poor thermoelectric."]}, "run_times": {"this_property": ["r²SCAN+SOC single point with band energies, 4 runs (8 atoms, 5×5×5 k-mesh): from 13 s (bands at 27 k-points) to 34 s (bands at 59 k-points) on 16 vCPUs (Intel Xeon), summing to 1.7 min.", "r²SCAN+SOC single point with band energies, 2 runs (8 atoms, 5×5×5 k-mesh): 72 s (bands at 5 k-points) and 75 s (bands at 4 k-points) on 4 vCPUs (Intel Xeon).", "Gaussian-process model of a hybrid's correction to the bands, 4 runs: 1 to 2 s each on 4 vCPUs (AMD EPYC), summing to 6 s.", "HSE06+SOC single point with band energies, 3 runs (8 atoms, 16 k-points, light settings): from 2.0 min (bands at 14 k-points) to 3.5 min (bands at 18 k-points) on 16 vCPUs (Intel Xeon), summing to 8.6 min.", "BoltzTraP2, band interpolation and Boltzmann transport (8 atoms, 10 bands, 141 irreducible k-points): 7 s on 4 vCPUs (AMD EPYC).", "BoltzTraP2, band interpolation and search for valleys (8 atoms, 10 bands, 141 irreducible k-points): 7 s on 4 vCPUs (AMD EPYC).", "Together these used 2.9 vCPU-hours."]}}